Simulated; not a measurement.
{"formula": "BaZrPd2Sb2", "space_group": "P-3m1", "property": "electron–phonon coupling and superconductivity", "method": {"name": "An attempt at harmonic phonons and their coupling to the electrons by linear response in PBEsol, with spin–orbit coupling", "program": "dft", "known_error": "In our tests on 11 heavy superconductors it gave 0.4 to 3.4 times the measured transition temperatures, and typically 0.8 times."}, "notes": ["The second relaxation and the linear response have no dispersion forces.", "The second relaxation has no spin–orbit coupling.", "It's in PBEsol since we don't run r²SCAN's linear response with spin–orbit coupling."], "values": {"electron_phonon_coupling_lambda": null, "superconducting_temperature_K": null}, "structure": {"cell": {"a": 4.567, "c": 8.155}, "sites": [["Ba", "1a", 0, 0, 0], ["Zr", "1b", 0, 0, 0.5], ["Pd", "2d", "1/3", "2/3", 0.3605], ["Sb", "2d", "1/3", "2/3", 0.7209]], "relaxed_in": "r²SCAN+rVV10", "starting_structure": "a calculated one from the Alexandria database"}, "ground_state": {"method": "r²SCAN+rVV10", "program": "dft", "energy_above_hull_meV_per_atom": 0, "magnetic_order": "none"}, "notes_on_the_results": {"notes": ["No value is given. In PBEsol it has an imaginary harmonic phonon, of 2.8i meV at q = (0.5, 0, 0) in the reciprocal axes of the cell that is given. The crystal may distort, or be held by its atoms' own motion, or the functional may be wrong. A mode this small can also come from too few k-points. In that phonon, Pd has 72% of the atoms' mean square displacement, Zr 15% and Sb 11%. That displacement is 80% along c and 20% in the plane of a and b. Of the mean square motion between Pd and its nearest neighbours (Zr and Sb), 7% is along the bonds and the rest across them. There were 3 runs, in which the phonons' mesh, the k-points and the Fermi surface's mesh stood for supercells of the following widths. At 11, 34 and 90 Å, some phonons came out imaginary between the calculated wavevectors. At 14, 27 and 109 Å, the same happened. At 18, 35 and 106 Å, a calculated phonon was imaginary, at 2.8i meV. For the linear response, the crystal was first relaxed again in PBEsol, where its volume is 2.2% smaller."]}, "run_times": {"this_property": ["PBEsol single point, 2 runs (6 atoms): 5 s (75 k-points) and 9 s (726 k-points) on 4 vCPUs (Intel Xeon).", "PBEsol relaxation (6 atoms, 320 k-points, 5 steps): 16 s on 4 vCPUs (Intel Xeon).", "PBEsol+SOC DFPT electron–phonon coupling with its ground state, Boltzmann resistivity and Eliashberg equations, completed despite an imaginary phonon, 2 runs (6 atoms): 15 min (144 k-points, 18-point q-mesh, 9,216-point fine k- and q-mesh) and 55 min (243 k-points, 9-point q-mesh, 4,608-point fine k- and q-mesh) on 60 vCPUs (Intel Xeon).", "PBEsol+SOC DFPT electron–phonon coupling with its ground state, Boltzmann resistivity and Eliashberg equations, stopped early after an imaginary phonon (6 atoms, 288 k-points, 36-point q-mesh): 6.8 min on 60 vCPUs (Intel Xeon).", "Together these used 77 vCPU-hours."]}}